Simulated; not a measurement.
{"formula": "In2AlN3", "space_group": "Cmc2_1", "property": "Seebeck coefficient against doping and temperature", "of": {"carriers": "electrons"}, "method": {"name": "Boltzmann equation at a constant relaxation time, on HSE06's bands with spin–orbit coupling, as our own script fitted them to its levels and r²SCAN's", "program": "The DFT code and BoltzTraP2 26.3.1"}, "notes": ["BoltzTraP2 interpolated the bands from 167 k-points that symmetry leaves distinct, and misses further points near the edges by about 1 meV.", "Each mass is that of one parabolic band with as many electrons and the same conductivity or Seebeck coefficient.", "The values without an axis are for grains of all orientations side by side.", "While one sign of carrier conducts, the coefficient depends on how the relaxation time changes with energy, and not on its length. The second set of values has scattering in proportion to the density of states, which in doped crystals missed measurements by more, nearly always falling short, and sometimes had the wrong sign.", "The highest power factor is sought among the dopings of 10¹⁷ to 10²¹ per cm³ that give the coefficient the carriers' own sign, and leave the Fermi level within 0.5 eV of the gap.", "Doping only moves the Fermi level in the static crystal's bands, which is crude at 10²¹ per cm³. Phonon drag and polarons are left out, and whether the crystal can be so doped or so heated isn't calculated.", "The remaining notes are on the crystal's structure and ground state.", "The gap in r²SCAN is typically 20 to 30% too narrow, by our tests."], "caution": "Some of these results are doubtful; see the notes after them.", "values": {"net_doping_per_cm3": [1e+18, 1e+19, 1e+20, 1e+21], "seebeck_coefficient_microvolt_per_K": {"300 K": [-276, -109, -29, null], "600 K": [-367, -181, -57, null], "900 K": [-422, -231, -84, null]}, "seebeck_coefficient_with_scattering_by_density_of_states_microvolt_per_K": {"300 K": [-227, -73, -12, null], "600 K": [-314, -133, -25, null], "900 K": [-365, -177, -41, null]}, "seebeck_coefficient_by_axis_microvolt_per_K": {"a": {"300 K": [-276, -109, -29, null], "600 K": [-367, -181, -57, null], "900 K": [-422, -231, -84, null]}, "b": {"300 K": [-277, -109, -29, null], "600 K": [-367, -181, -57, null], "900 K": [-422, -231, -84, null]}, "c": {"300 K": [-276, -109, -29, null], "600 K": [-367, -181, -57, null], "900 K": [-422, -231, -84, null]}}, "conductivity_over_relaxation_time_1e18_per_ohm_m_s": {"300 K": [0.15, 1.4, 11, null], "600 K": [0.14, 1.4, 11, null], "900 K": [0.13, 1.3, 11, null]}, "conductivity_over_relaxation_time_by_axis_1e18_per_ohm_m_s": {"a": {"300 K": [0.15, 1.4, 11, null], "600 K": [0.14, 1.4, 11, null], "900 K": [0.13, 1.3, 11, null]}, "b": {"300 K": [0.15, 1.4, 11, null], "600 K": [0.14, 1.4, 11, null], "900 K": [0.13, 1.3, 11, null]}, "c": {"300 K": [0.15, 1.4, 11, null], "600 K": [0.14, 1.4, 11, null], "900 K": [0.13, 1.3, 11, null]}}, "fermi_level_above_the_conduction_band_bottom_eV": {"300 K": [-0.01, 0.08, 0.37, null], "600 K": [-0.09, 0.06, 0.36, null], "900 K": [-0.18, 0.01, 0.35, null]}, "conductivity_mass_in_electron_masses": {"300 K": [0.19, 0.2, 0.25, null], "600 K": [0.2, 0.21, 0.25, null], "900 K": [0.21, 0.22, 0.26, null]}, "seebeck_mass_in_electron_masses": {"300 K": [0.18, 0.18, 0.21, null], "600 K": [0.19, 0.19, 0.21, null], "900 K": [0.19, 0.19, 0.21, null]}, "highest_power_factor_over_relaxation_time_1e10_W_per_m_K2_s": {"300 K": 1.7, "600 K": 4.7, "900 K": 8.5}, "doping_at_that_power_factor_per_cm3": {"300 K": 7e+18, "600 K": 2e+19, "900 K": 4e+19}, "seebeck_coefficient_at_that_power_factor_microvolt_per_K": {"300 K": -135, "600 K": -134, "900 K": -135}, "gap_of_these_bands_eV": 2.07}, "structure": {"cell": {"a": 10.206, "b": 5.874, "c": 5.442}, "sites": [["In", "8b", 0.1619, 0.1736, 0], ["Al", "4a", 0, 0.341, 0.4976], ["N", "4a", 0, 0.3681, 0.1487], ["N", "8b", 0.1512, 0.1817, 0.601]], "relaxed_in": "r²SCAN", "starting_structure": "a calculated one from the Alexandria database"}, "ground_state": {"method": "r²SCAN", "program": "dft", "energy_above_hull_meV_per_atom": 12, "magnetic_order": "none"}, "notes_on_the_results": {"notes": ["The bands are r²SCAN's, corrected by a fit to HSE06's own levels at 48 k-points. Near the edges the fit misses a point that is left out of it by about 3 meV, on average.", "The bands have a gap of 2.07 eV, against a gap of 1.36 eV in r²SCAN with spin–orbit coupling.", "Within 0.3 eV of their bottom, the conduction bands have minima at Γ (one valley).", "A null Seebeck coefficient at one doping is where the Fermi level would lie over 0.5 eV beyond the gap, which wasn't calculated."], "on_the_method": {"known_error": "In our only tests with gaps over 1 eV in r²SCAN, on three oxides and TiCoSb, whose gaps reach 2.2 eV, it fell short of all 14 measured coefficients, typically by a third."}}, "run_times": {"this_property": ["r²SCAN+SOC single point with band energies, 7 runs (12 atoms, 72 k-points): from 10 s (bands at 8 k-points) to 27 s (bands at 85 k-points) on 16 vCPUs (AMD EPYC), summing to 1.8 min.", "Gaussian-process model of a hybrid's correction to the bands, 3 runs: 2 s each on 4 vCPUs (AMD EPYC), summing to 6 s.", "HSE06+SOC single point with band energies, 2 runs (12 atoms, 3×3×3 k-mesh, light settings): 2.7 min (bands at 22 k-points) and 3.1 min (bands at 18 k-points) on 16 vCPUs (AMD EPYC).", "BoltzTraP2, band interpolation and Boltzmann transport (12 atoms, 14 bands, 167 irreducible k-points): 16 s on 4 vCPUs (AMD EPYC).", "BoltzTraP2, band interpolation and search for valleys (12 atoms, 14 bands, 167 irreducible k-points): 17 s on 4 vCPUs (AMD EPYC).", "Together these used 2.0 vCPU-hours."]}}